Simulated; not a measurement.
{"formula": "CaLa3Y3Se8", "space_group": "R-3m", "property": "relaxed structure and formation energy", "method": {"name": "r²SCAN+rVV10", "program": "dft"}, "notes": ["A learned potential took the relaxation's first steps, and DFT finished it. No distortion of lower symmetry was looked for, except any that an order of spins or orbitals brings, so the crystal may be unstable against one.", "The hull is built from a list of measured and predicted phases of these elements, in the same method. Most of those were relaxed by a learned potential and then loosely by DFT, which in a few left the potential's cell as it was.", "In our tests the cohesive energies of 22 transition metals missed by 0.4 eV per atom on average, and a compound carries its elements' errors in proportion.", "The states at the Fermi level are averaged over about 0.1 eV.", "A label such as Se1 counts that element's sites, in the structure's order.", "The formation energy is relative to fcc Ca, double hcp La, hcp Y (ferromagnetic in r²SCAN+rVV10, unlike the real metal; the moments lower that metal by about 40 meV per Y atom) and trigonal Se.", "Our list of phases has no other structure of this formula, so none was compared."], "structure": {"cell": {"a": 8.272, "c": 20.679}, "sites": [["Ca", "3a", 0, 0, 0], ["La", "9d", 0.5, 0, 0.5], ["Y", "9e", 0.5, 0, 0], ["Se", "6c", 0, 0, 0.256], ["Se", "18h", 0.163, 0.837, 0.5875]], "relaxed_in": "r²SCAN+rVV10", "before_relaxation": {"source": "a calculated one from the Alexandria database", "space_group": "R-3m", "cell": {"a": 8.322, "c": 20.794}, "sites": [["Ca", "3a", 0, 0, 0], ["La", "9d", 0.5, 0, 0.5], ["Y", "9e", 0.5, 0, 0], ["Se", "6c", 0, 0, 0.2556], ["Se", "18h", 0.1633, 0.8367, 0.5871]]}}, "values": {"formation_energy_eV_per_atom": -2.226, "energy_above_hull_meV_per_atom": 19, "cohesive_energy_eV_per_atom": 5.53, "band_gap_eV": 0.0, "states_at_fermi_level_per_eV_per_atom": 0.27, "unenhanced_sommerfeld_coefficient_mJ_per_K2_per_mol_of_atoms": 0.63, "density_g_per_cm3": 5.51, "volume_Å3_per_atom": 27.23, "magnetic_order": "none", "dimensions_of_bonding": 3, "is_polar": false, "nearest_neighbours_Å": {"Y–Se": 2.87, "Ca–Se": 2.94, "La–Se": 3.02}, "neighbours": {"Ca": "6 Se at 2.94 Å [CaSe₆ octahedron]", "La": "6 Se at 3.02 Å [LaSe₆ octahedron, angles 87 to 93°]", "Y": "6 Se at 2.87 Å [YSe₆ octahedron]", "Se1": "3 Y at 2.87 Å and 3 La at 3.02 Å", "Se2": "2 Y at 2.87 Å, 1 Ca at 2.94 Å and 2 La at 3.02 Å"}, "lowest_mixture_of_other_formulas": [{"formula": "LaSe", "space_group": "Fm-3m", "share_of_atoms": 0.311, "formation_energy_eV_per_atom": -2.274, "structure_is_from": "the Materials Project"}, {"formula": "LaY2Se4", "space_group": "Cmcm", "share_of_atoms": 0.311, "formation_energy_eV_per_atom": -2.24, "structure_is_from": "Alexandria"}, {"formula": "Y5Se6", "space_group": "C2/m", "share_of_atoms": 0.244, "formation_energy_eV_per_atom": -2.163, "structure_is_from": "Alexandria"}, {"formula": "CaSe", "space_group": "Fm-3m", "share_of_atoms": 0.133, "formation_energy_eV_per_atom": -2.337, "structure_is_from": "the Materials Project"}], "energy_above_that_mixture_meV_per_atom": 19}, "notes_on_the_results": {"notes": ["Through its 6 Se, Ca shares edges with 6 La and 6 Y. Through its 6 Se, La shares edges with 2 Ca, 4 La and 4 Y, and corners with 6 Y. Through its 6 Se, Y shares edges with 2 Ca, 4 La and 4 Y, and corners with 6 La.", "No lower state came from starting with parallel or opposed spins."], "on_the_method": {"known_error": "On compounds with a large volume per atom in our tests, it missed measured formation enthalpies by 0.06 eV per atom and volumes by 1.7% on average. Its competing phases and elements may have used any of our builds. Put on one zero, their energies agreed within 0.13 meV per atom in nine of ten, but about one magnetic run in fifty ended in another state."}}, "run_times": {"relaxation_and_ground_state": ["The learned potential PET-MAD, first guess at the structure, which DFT may not use (15 atoms): 10 s on 4 vCPUs (AMD EPYC).", "r²SCAN+rVV10 single point, 3 runs (15 atoms): from 12 s (3×3×3 k-mesh, spin-polarised) to 15 s (108 k-points, light settings) on 4 vCPUs (AMD EPYC), summing to 41 s.", "r²SCAN+rVV10 single point, 8 runs: from 10 s (15 atoms, 6×6×6 k-mesh) to 54 s (30 atoms, 54 k-points, spin-polarised, light settings) on 16 vCPUs (AMD EPYC), summing to 2.8 min.", "r²SCAN+rVV10 relaxation (15 atoms, 98 k-points, 5 steps): 13 s on 16 vCPUs (AMD EPYC).", "r²SCAN+rVV10 single point with band energies (15 atoms, 5×5×5 k-mesh, bands at 65 k-points): 18 s on 16 vCPUs (AMD EPYC).", "Together these used 56 vCPU-minutes."]}}